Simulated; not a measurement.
{"formula": "MgInF6", "space_group": "Fm-3m", "property": "magnetic ground state among collinear orders", "method": {"name": "r²SCAN", "program": "dft", "known_error": "On oxides and halides that come out as metals without a U in our tests, it told rightly whether a magnet has a net moment or is an antiferromagnet in 25 of 44, and gave moments to 32 of 38 that have no magnetic order. Its competing phases and elements may have used any of our builds. Put on one zero, their energies agreed within 0.13 meV per atom in nine of ten, but about one magnetic run in fifty ended in another state."}, "notes": ["The moments are spins alone, and a site's is that within a sphere whose radius is about 0.4 of its atom's shortest bond.", "r²SCAN can give a metal moments that are too large, or that the real one lacks, and can choose the wrong order."], "caution": "Some of these results are doubtful; see the notes after them.", "values": {"magnetic_order": "ferromagnetic", "kind_of_order_is_decided_in_this_method": true, "net_moment_μB_per_formula_unit": 1.0, "magnetisation_T": 0.089, "site_moments_μB": {"F": 0.16}, "spin_polarisation_at_fermi_level_percent": -100, "whole_band_gap_of_the_insulating_spin_eV": 6.89, "list_of_orders": [{"order": "parallel spins", "energy_meV_per_magnetic_atom": 0}, {"order": "no moments", "energy_meV_per_magnetic_atom": 13.4}]}, "structure": {"cell": {"a": 8.061}, "sites": [["Mg", "4a", 0, 0, 0], ["In", "4b", 0.5, 0.5, 0.5], ["F", "24e", 0.2433, 0, 0]], "relaxed_in": "r²SCAN", "starting_structure": "a calculated one from the Alexandria database"}, "ground_state": {"method": "r²SCAN", "program": "dft", "energy_above_hull_meV_per_atom": 167}, "notes_on_the_results": {"notes": ["By their coarse meshes of k-points, the list's energies can be several meV off.", "The polarisation is averaged over about 0.1 eV, and is negative since it favours the minority spin.", "This is the lowest state found from nine collinear starts. The list's distances and energies, per F, are from rougher runs with fewer k-points, on the structure relaxed from parallel spins. With the full k-points, and relaxed only where that promised a gain, the best other state lies 13.6 meV per F higher.", "It is a half-metal, with its gap in the majority spin. The crystal's carriers and moments are those of holes in its anions' p bands. A functional without exact exchange spreads such holes too far, and so can a hybrid on the same symmetric structure. A real crystal would probably trap them, on single anions or in bonds between two, and not be a magnetic metal."]}}